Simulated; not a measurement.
{"formula": "TiNbO4", "space_group": "C2/m", "property": "band gap and magnetic moments under pressure", "method": {"name": "r²SCAN+U (U = 1.4 eV on Ti), from cells of slightly less and more volume with the shape and atoms relaxed, at 0 K", "program": "dft", "known_error": "In our tests of r²SCAN on nine mostly stiff crystals without moments, the gap's dE/d ln V was on average 1.0 eV from the measured one and its dE/dP 7 meV per GPa, though a soft crystal's error per GPa can be many times that, and those tests say nothing of a magnet's slopes."}, "notes": ["The remaining notes are on the crystal's structure and ground state.", "r²SCAN+U can choose the wrong magnetic order, or give one to a crystal that really has none.", "A U can give moments to a compound with one d electron that really has none, as it does the metal SrVO₃, and VO₂, whose ions really pair."], "structure": {"cell": {"a": 12.516, "b": 3.92, "c": 6.696, "beta": 106.3}, "sites": [["Ti", "4i", 0.202, 0, 0.3055], ["Nb", "4i", 0.1031, 0, 0.7236], ["O", "4i", 0.0536, 0, 0.362], ["O", "4i", 0.1375, 0, 0.0056], ["O", "4i", 0.2524, 0, 0.6403], ["O", "4i", 0.3688, 0, 0.3023]], "relaxed_in": "r²SCAN+U (U = 1.4 eV on Ti)", "starting_structure": "a calculated one from the Alexandria database"}, "values": {"gap_slope_with_pressure_meV_per_GPa": -28.5, "gap_slope_with_log_volume_eV": 4.7, "least_direct_gap_slope_with_log_volume_eV": 4.74, "log_moment_slope_with_log_volume": 0.58, "hydrostatic_bulk_modulus_GPa": 165}, "ground_state": {"method": "r²SCAN+U", "program": "dft", "energy_above_hull_meV_per_atom": 0, "band_gap_eV": 0.8, "magnetic_order": "antiferromagnetic"}, "notes_on_the_results": {"notes": ["With 2% less and more volume (steps of 0.02 in ln V), and the shape and atoms relaxed, in the same magnetic order, the pressure changes by +3.42 and −3.16 GPa, which is a bulk modulus of 165 GPa. Each 1% of volume changes a by 0.41%, b by 0.24% and c by 0.36%, and the angles too.", "The r²SCAN+U gap changes by −91 meV when squeezed and by +97 meV when stretched, so dE/d ln V is 4.70 eV and dE/dP is −28.5 meV per GPa.", "The least direct gap changes by −93 meV when squeezed and by +97 meV when stretched, so its dE/d ln V is 4.74 eV and its dE/dP is −28.8 meV per GPa.", "The integral of the spin density's size, which is 0.17 μB per atom, changes by −1.29% when squeezed and by +1.04% when stretched, so d ln m/d ln V is 0.58."]}, "run_times": {"this_property": ["r²SCAN+U relaxation in a fixed cell, 11 runs (24 atoms, 140 k-points, spin-polarised): from 45 s (2 steps) to 5.0 min (7 steps) on 16 vCPUs, summing to 23 min.", "r²SCAN+U single point with band energies, 3 runs (24 atoms, 140 k-points, bands at 86 k-points, spin-polarised): 41 to 58 s each on 16 vCPUs (AMD EPYC), summing to 2.5 min.", "Together these used 6.8 vCPU-hours."]}}